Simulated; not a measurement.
{"series": "HF* → F* + H* on Ir(111)", "what_changes": "the layer that covers the face", "about": "These values are gathered from the members' own records, and the series may have further members that aren't given here. A pair of members is compared in the methods that have both. The methods disagree on it if two put it in opposite orders, each by more than any stated margin, and it's otherwise too close to tell if one is within that margin. Signs are counted likewise. A percentage is null where the mean size is within the margin. Agreement between methods doesn't show that they're right.", "quantities": [{"quantity": "the top above the free molecule, in eV", "methods_and_checks": ["Plane-wave PAW DFT. rev-vdW-DF2 made the structures and vibrations, from starts that learned potentials proposed, and r²SCAN+rVV10, optB88-vdW and RPBE are single points on those structures. optB88-vdW is close kin to rev-vdW-DF2, so their agreement shows little. RPBE has no dispersion, so it binds large fragments too weakly, to the slab and to each other. A star marks what is adsorbed. Energies are electronic, with no zero-point energy unless they say so. PET-MAD ran with D3 dispersion. A covered cell keeps its whole layer, and no barrier to getting through that is counted. Against 15 barriers of small molecules on Ru, Rh, Ir and NiAl, derived from measurements (three are those of functionals that match molecular beams, one of them RPBE), the mean absolute error was 0.41 eV (46% of the mean size) in rev-vdW-DF2, 0.50 (55%) in r²SCAN+rVV10, 0.35 (39%) in optB88-vdW and 0.16 (18%) in RPBE. On average rev-vdW-DF2 put the 7 from the gas 0.56 eV (77%) too low, the 5 splittings on the surface 0.29 eV (31%) too low and the 3 recombinations 0.28 eV (22%) too high. In rev-vdW-DF2, 29 differences between them of over 0.2 eV (0.87 on average) were 58% off, and 86% had the right sign. So rev-vdW-DF2 missed our pass mark (0.2 eV and 25%, with differences under 50% off and 85% right in sign). RPBE met it. Trends between faces are barely tested. No measured case had a halogen, a precursor or a large ligand, or was on Mo or a silicide. That check is of clean faces. Among spectators only two values were checked, water's binding among O on Ru and CO's barrier to burning among O on Rh (with 0.44 of a layer, against the measured 0.5), and the mean absolute error was 0.18 eV (20% of the mean size) in rev-vdW-DF2, 0.33 (37%) in r²SCAN+rVV10, 0.18 (21%) in optB88-vdW and 0.27 (30%) in RPBE. These are too few for a pass."], "members": [{"member": "none", "rev-vdW-DF2": 0.34, "r²SCAN+rVV10": 0.22, "optB88-vdW": 0.34, "RPBE": 0.74}, {"member": "F*, 8 in the cell, or 7.8 a nm²", "note": "On the lowest proposed path DFT couldn't converge this step's saddle, so the barrier is only an estimate, which may be too high or too low.", "rev-vdW-DF2": 0.48, "r²SCAN+rVV10": 0.36, "optB88-vdW": 0.49, "RPBE": 0.98}, {"member": "F*, 14 in the cell, or 13.6 a nm²", "note": "On the lowest proposed path DFT couldn't converge this step's saddle, so the barrier is only an estimate, which may be too high or too low.", "rev-vdW-DF2": 0.91, "r²SCAN+rVV10": 0.72, "optB88-vdW": 0.92, "RPBE": 1.62}], "agreement": {"margin": 0.05, "all methods but RPBE": {"on_each_member's_sign": {"agree": 3, "disagree": 0}, "on_each_pair's_order": {"agree": 3, "disagree": 0}}, "all methods": {"on_each_member's_sign": {"agree": 3, "disagree": 0}, "on_each_pair's_order": {"agree": 3, "disagree": 0}}, "r²SCAN+rVV10 against rev-vdW-DF2": {"on_each_member's_sign": {"agree": 3, "disagree": 0}, "on_each_pair's_order": {"agree": 3, "disagree": 0}, "mean_difference": -0.143, "mean_absolute_difference_as_percent_of_the_mean_size": 24.9, "mean_absolute_difference_in_changes_between_members_as_percent_of_their_mean_size": 12.3}, "optB88-vdW against rev-vdW-DF2": {"on_each_member's_sign": {"agree": 3, "disagree": 0}, "on_each_pair's_order": {"agree": 3, "disagree": 0}, "mean_difference": 0.00667, "mean_absolute_difference_as_percent_of_the_mean_size": 1.2, "mean_absolute_difference_in_changes_between_members_as_percent_of_their_mean_size": 1.8}, "RPBE against rev-vdW-DF2": {"on_each_member's_sign": {"agree": 3, "disagree": 0}, "on_each_pair's_order": {"agree": 3, "disagree": 0}, "mean_difference": 0.537, "mean_absolute_difference_as_percent_of_the_mean_size": 93.1, "mean_absolute_difference_in_changes_between_members_as_percent_of_their_mean_size": 54.4}}}]}